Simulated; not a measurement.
{"formula": "WP4O12", "space_group": "C2/c", "property": "effective masses", "method": {"name": "r²SCAN+U without spin–orbit coupling or phonons, as the bare bands' conductivity masses, averaged over each edge's carriers at 300 K", "program": "The DFT code and BoltzTraP2 26.3.1"}, "notes": ["A carrier's mass is the harmonic mean over directions.", "The distance to the next band is the least at one k-point, among the states within 0.1 eV of the edge.", "Spin–orbit coupling on its heavy atoms can change the masses markedly.", "The moments are held in their order, which a real crystal may have lost at 300 K. Another order, even of nearly the same energy, can halve or double a heavy mass.", "Values are capped at 50 mₑ. A heavier mass is only rough, and the interpolation's noise can make it far too light.", "These masses can depend strongly on the U, and with the same U two codes differed by a quarter in one of our tests. Real carriers in such a crystal may hop as small polarons, which are left out.", "Coordinates of k are in the reciprocal axes of the conventional cell.", "The remaining notes are on the crystal's structure and ground state.", "The gap in r²SCAN+U may be too narrow, but a U on Mo or W can also open a gap in a crystal that is really a metal.", "The magnetic orders were compared without spin–orbit coupling, which is strong on W, and can change which is lowest.", "r²SCAN+U can choose the wrong magnetic order, or give one to a crystal that really has none."], "caution": "Some of these results are doubtful; see the notes after them.", "values": {"electron_mass_mₑ": "over 50", "electron_masses_by_direction_mₑ": {"at 7° from c": 47, "along b": "over 50", "at 7° from the normal to the bc plane": "over 50"}, "electron_density_of_states_mass_mₑ": 19, "effective_density_of_conduction_states_at_300_K_per_cm3": 2.1e+21, "conduction_bottom_at": "zone-boundary point k = (0.5, 0.5, −0.5)", "distance_to_the_next_conduction_band_of_its_spin_eV": 0.97, "hole_mass_mₑ": "over 50", "hole_masses_by_direction_mₑ": {"along a": "over 50", "along b": "over 50", "normal to the ab plane": "over 50"}, "hole_density_of_states_mass_mₑ": 20, "effective_density_of_valence_states_at_300_K_per_cm3": 2.2e+21, "valence_top_at": "zone-boundary point k = (0.5, 0.5, 0)", "distance_to_the_next_valence_band_of_its_spin_eV": 0.16}, "structure": {"cell": {"a": 11.96, "b": 8.332, "c": 9.968, "beta": 118.09}, "sites": [["W", "4c", 0.25, 0.25, 0], ["P", "8f", -0.0128, 0.2385, 0.0251], ["P", "8f", 0.1798, 0.002, 0.6995], ["O", "8f", 0.0379, 0.3806, 0.4108], ["O", "8f", 0.0536, 0.0956, 0.1508], ["O", "8f", 0.0654, 0.245, 0.9394], ["O", "8f", 0.1428, 0.1495, 0.5875], ["O", "8f", 0.2224, 0.0611, 0.8586], ["O", "8f", 0.2255, 0.4023, 0.8216]], "relaxed_in": "r²SCAN+U (U = 3 eV on W)", "starting_structure": "a calculated one from the Materials Project"}, "ground_state": {"method": "r²SCAN+U", "program": "dft", "energy_above_hull_meV_per_atom": 34, "magnetic_order": "antiferromagnetic"}, "notes_on_the_results": {"notes": ["Electrons, whose edge lies at the zone-boundary point k = (0.5, 0.5, −0.5): 47.1 mₑ at 7° from c, 65 along b and 140 at 7° from the normal to the bc plane, with a harmonic mean of 69. Their density-of-states mass, with all bands and valleys, is 18.9 mₑ. At the edge's own wavevector, the next band of its spin lies 1.03 eV higher. Among the states within 0.1 eV of the edge, that vertical distance falls to about 0.97 eV.", "Holes, whose edge lies at the zone-boundary point k = (0.5, 0.5, 0): 67 mₑ along a, 83 along b and 87 normal to the ab plane, with a harmonic mean of 78. Their density-of-states mass, with all bands and valleys, is 19.5 mₑ. At the edge's own wavevector, the next band of its spin lies 0.24 eV lower. Among the states within 0.1 eV of the edge, that vertical distance falls to about 0.16 eV.", "The remaining notes are on the crystal's structure and ground state.", "Another structure of this formula, one from the Materials Project in space group C2/c too but with its atoms arranged differently, lies 24 meV per atom below the crystal."], "on_the_method": {"known_error": "We have no test on magnets or on bands as narrow as its electrons' and holes', whose masses depend strongly on the functional and the U, and whose real carriers often hop as small polarons."}}, "run_times": {"this_property": ["r²SCAN+U single point with band energies, 4 runs (34 atoms, 100 k-points, spin-polarised): from 55 s (bands at 40 k-points) to 2.1 min (bands at 320 k-points) on 16 vCPUs (AMD EPYC), summing to 5.3 min.", "BoltzTraP2, band interpolation and Boltzmann transport (34 atoms, 6 bands, 73 irreducible k-points): 5 s on 4 vCPUs (AMD EPYC).", "Together these used 85 vCPU-minutes."]}}